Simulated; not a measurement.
{"formula": "Ti3Rh2Zn", "space_group": "P4/mmm", "property": "optical response and colour of a metal", "method": {"name": "r²SCAN", "program": "dft", "known_error": "In our tests on 21 metals, its reflectance near 633 nm missed the measured one by 4 percentage points in the median, but by 19 to 28 in copper, TiN and AuAl₂, and in an earlier test by 38 in VN."}, "notes": ["The spectrum is that of independent particles, without local fields or spin–orbit coupling. The free electrons' damping isn't calculated, but taken as 0.1 eV. The transitions between bands are smeared by 0.1 eV, and their lifetimes, which would smooth peaks and dips, are left out.", "A reflectance is a flat surface's at normal incidence, and the colour is that of its mirror reflection in daylight. They and ε are means over polarisations. The film is free-standing and has that mean ε, and the sunlight is AM1.5G. The sphere is far smaller than the wavelength, and a value for a range is a mean over photon energy. The dip is the lowest clear local minimum from 390 to 750 nm, and its place is only rough.", "The lowest plasmon is taken as the first energy at which ε₁ rises through zero with an ε₂ under 2, or under 5 if that zero is sharp. The strongest peak of energy loss can lie far higher. Over 8 eV ε₁ often grazes zero, so the plasmon can be many eV wide, and another zero could have counted. Its energy hasn't been tested against measurement."], "structure": {"cell": {"a": 3.154, "c": 8.986}, "sites": [["Ti", "1a", 0, 0, 0], ["Ti", "2g", 0, 0, 0.3287], ["Rh", "2h", 0.5, 0.5, 0.1668], ["Zn", "1d", 0.5, 0.5, 0.5]], "relaxed_in": "r²SCAN", "starting_structure": "a calculated one from the Alexandria database"}, "values": {"unscreened_plasma_energy_of_free_electrons_eV": 4.52, "least_unscreened_plasma_energy_over_polarisations_eV": 3.28, "polarisation_of_plasmon_and_onset": "across c", "lowest_plasmon_eV": 13.33, "interband_onset_eV": null, "reflectance_percent": {"450 nm": 41, "550 nm": 45, "633 nm": 55, "650 nm": 56}, "permittivity_at_633_nm": {"ε1": -3.2, "ε2": 17}, "dip_in_reflectance": {"wavelength_nm": 470, "reflectance_percent": 41}, "interband_ε2": {"0.5 eV": 68, "0.75 eV": 49, "1 eV": 36, "1.25 eV": 26, "1.5 eV": 24, "2 eV": 16, "3 eV": 15, "5 eV": 11}, "plasmonic_quality_−ε1/ε2_at_633_nm": 0.19, "colour_CIELAB": {"L*": 74, "a*": 7, "b*": 6, "C*": 9}, "sunlight_absorbed_by_an_opaque_piece_percent": 42, "daylight_through_a_10_nm_film_percent": 32, "width_of_hyperbolic_range_eV": 0.0, "absorption_of_a_small_sphere_in_water_um2_per_um3": {"400 to 700 nm": 15, "700 to 1350 nm": 5.5}, "mean_interband_ε2_from_800_to_2500_nm": 38}, "ground_state": {"method": "r²SCAN", "program": "dft", "energy_above_hull_meV_per_atom": 71, "magnetic_order": "none"}, "notes_on_the_results": {"notes": ["The free electrons' plasma energy is 4.52 eV (5.0 across c and 3.3 along c). The plasmon is given for light polarised across c, where the crystal conducts best. That polarisation's ε₁ first rises through zero at 2.21 eV, but with an ε₂ of 11 that is too damped to count as a plasmon. The lowest zero that is sharp, or has little loss, is the plasmon at 13.33 eV.", "Up to 8 eV, the mean ε₂ of the transitions between bands has a local peak of 21 at 3.7 eV. For light polarised across c, the ε₂ of the transitions between bands is already over 1 at 0.3 eV, the lowest energy that is looked at, so no onset is given. A clear window, in which it stays under 1 just above the plasmon, is looked for only where the plasmon lies under 5 eV.", "At 633 nm, depending on the polarisation, it reflects 54% across c and 57% along c, a contrast of 3 points.", "Between 0.5 and 5 eV, a small sphere of it in water absorbs with its most prominent peak at 2.23 eV, where its cross-section for each volume is 17 μm² per μm³ and ε is 0.52 + 11i for the polarisation that absorbs most. By 5 eV that cross-section has risen further, to 46. The sphere's plasmon needs ε₁ near −3.5 and a small ε₂.", "From 0.61 eV to 0.88 eV, ε₁ is negative for one polarisation and positive for another, and that is the widest of several such stretches. But to count as hyperbolic it has to be larger in size than ε₂ in both, and no such range is 0.05 eV wide. Within that stretch it comes nearest at 0.76 eV, where ε is −44 + 47i across c and 8.6 + 64i along c."]}, "run_times": {"this_property": ["r²SCAN single point with independent-particle optics (6 atoms, 726 k-points, 363-point k-mesh for the optics, 97 bands, k·p interpolation between the k-points): 53 s on 4 vCPUs (AMD EPYC)."]}}